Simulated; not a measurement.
{"formula": "Sr2MgHfS5", "space_group": "Cmc2_1", "property": "orbital make-up of the electronic states", "method": {"name": "r²SCAN, with Löwdin's projections of the states", "program": "our DFT code", "known_error": "In our tests on 61 crystals, our DFT code and VASP agreed within 0.05 eV on a centre and 1 point on a share nine times in ten, but another choice of orbitals often changes a share by 10 to 60% of itself, and typically moves a centre by 0.1 eV, or by 0.3 for an early metal's d and 0.7 for a metal's p."}, "notes": ["Our DFT code projects the states on free atoms' orbitals, made orthogonal by Löwdin's method, and our own script averages over energy, so counts and shares are approximate.", "A shell's centre is the mean energy of the middle 80% of its filled states, over all its element's atoms, and its marks are the means around their 10% and 90% points. Its count includes its share of the bonds, so a formally empty shell has one too.", "Energies are from the valence-band top, and states are counted down to −17 eV. A shell may have gaps between its marks, so its centre is a mean and needn't be a level. Weight in a distant band can pull a mark far out, and the centre too.", "The shares of the highest filled and the lowest empty state are means over any states that are degenerate with them. Those within 0.3 eV can differ, since a flatter band nearby can outweigh that state.", "The rest of the states lies in shells that aren't named, such as most elements' outer s, or in no orbital, as between the atoms. Most metals' empty p shells aren't projected on, so their neighbours' counts and shares take in part of that weight.", "The empty d shell of Sr is projected on for the shares, and not for the counts.", "The d shell of Sr is wide enough to take in part of the neighbours' states, so its weight in the filled states can be too high.", "These states are calculated without spin–orbit coupling, which would split Hf 5d.", "The remaining notes are on the crystal's structure and ground state.", "The gap in r²SCAN is typically 20 to 30% too narrow, by our tests."], "structure": {"cell": {"a": 3.923, "b": 16.845, "c": 12.875}, "sites": [["Sr", "4a", 0, 0.0937, 0], ["Sr", "4a", 0, 0.1306, 0.361], ["Mg", "4a", 0, 0.4461, 0.2183], ["Hf", "4a", 0, 0.2198, 0.6417], ["S", "4a", 0, 0.0684, 0.6105], ["S", "4a", 0, 0.2722, 0.0058], ["S", "4a", 0, 0.2992, 0.271], ["S", "4a", 0, 0.3656, 0.6694], ["S", "4a", 0, 0.4988, 0.8873]], "relaxed_in": "r²SCAN", "starting_structure": "a calculated one from the Alexandria database"}, "values": {"filled_shells": {"Hf 5d": {"electrons_per_atom": 2.5, "centre_eV": null, "lower_mark_eV": null, "upper_mark_eV": -1.4}, "S 3p": {"electrons_per_atom": 5.2, "centre_eV": -1.85, "lower_mark_eV": -3.5, "upper_mark_eV": -0.6}}, "shares_within_0.3_eV_of_the_valence_band_top_percent": {"S 3p": 95, "Sr 4d": 2, "Hf 5d": 1, "the rest": 2}, "shares_within_0.3_eV_of_the_conduction_band_bottom_percent": {"Hf 5d": 69, "Sr 4d": 9, "S 3p": 9, "the rest": 12}, "shares_of_the_highest_filled_state_percent": {"S 3p": 97, "Sr 4d": 1, "the rest": 1}, "shares_of_the_lowest_empty_state_percent": {"Hf 5d": 66, "Sr 4d": 14, "S 3p": 7, "the rest": 13}}, "ground_state": {"method": "r²SCAN", "program": "our DFT code", "energy_above_hull_meV_per_atom": 41, "magnetic_order": "none"}, "notes_on_the_results": {"notes": ["Part of Hf 5d lies far down, among the s bands, which pull its lower mark down to −11.3 eV, and can pull its centre too, which comes out at −3.58 eV, so neither is given as a value."]}, "run_times": {"this_property": ["Our DFT code, r²SCAN single point with density of states, 2 runs (18 atoms, 147 k-points, 1,125-point k-mesh for the density of states): 1.7 to 2.2 min each on 16 vCPUs (AMD EPYC).", "Of these, the runs added for the analysis of the shells (methods run: r²SCAN) used 27 vCPU-minutes.", "Of these, the runs added for the analysis of the band edges (methods run: r²SCAN) used 35 vCPU-minutes.", "A calculation may also rest on runs that weren't added for it."]}}